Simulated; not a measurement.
{"material": "Co(0001) on HfO₂(001) (tetragonal zirconia structure)", "family": "metal films on oxides and halides", "design": {"metal": "Co(0001)", "substrate": "t-HfO2(001)"}, "interface": "Co(0001) on HfO₂(001) (tetragonal zirconia structure)", "metal_structure": "hcp", "model": "A clean film on a clean face, at 0 K. It is strained to a common cell with at least six of its atoms to a layer, and never to a smaller one or a multiple of that, even where the two lattices match, so it usually meets the face at many different sites. The work of adhesion is the work to part them, or twice the metal's surface energy if that is less. The contact angle follows from it by the Young–Dupré equation.", "method": "r²SCAN+rVV10 with PAW at 450 eV, in the DFT code. The learned potential PET-MAD searched for the face's reconstruction and the film's placing, and DFT relaxed the lowest that it found, with the ceramic's lower half held and the film's outer layers rigid. There is no dipole correction. Each material's crystal and surface energy, and an insulator's band edges, were calculated once beforehand, and aren't among this design's timed runs.", "check_against_measurements": {"summary": "The work of adhesion was compared with published wetting, mostly read at second hand (Harding 1970, Ogino 1973, Li 1992, Gladkikh 2015, and others). Nearly all is of liquid drops, whose works were divided by 0.78, the median ratio of the liquids' measured tensions to the calculated surface energies. On 46 pairs, changes were 0.73 J/m² off, against 0.84 for predicting none, but changes of substrate alone were no better than predicting none, and Fe, Co and Ni on silica came out about 1 J/m² too low. So the least change is supported only for a change of metal. A single contact angle, fitted to all pairs, does better, at 0.60. Pairs that reacted in the laboratory were left out, though some are allowed here, such as Ti on MgO. The angle was not scored, and the height and the barrier are unchecked. Three pairs that were found later, on Y₂O₃ and BaTiO₃, were missed by 0.4 to 0.6 J/m², and leave those figures nearly as they are. Only 16 of the listed crystals were compared, so the rest are unchecked, as are films of Sb, Bi and compounds.", "properties": {"work of adhesion": {"bar": "missed, with an error in a change of 0.73 J/m² where at most 0.45 was allowed, and 73% of signs right where 80% were needed", "least_change_taken_as_resolved": "0.8 J/m²"}}, "failed": {"a work of adhesion's change between two substrates": "an error in a change of 0.68 J/m², against a bar of 0.45 and 0.60 for predicting no change"}}, "warnings": ["The pair was screened for reactions by a potential with no spin, which can miss this metal's."], "work_of_adhesion_J_per_m2": 1.32, "work_to_part_J_per_m2": 1.32, "work_to_part_before_sides_relax_J_per_m2": 1.73, "work_to_part_by_PET_MAD_J_per_m2": 1.48, "contact_angle_degrees": 119, "metal_surface_energy_J_per_m2": 2.55, "ceramic_surface_energy_mean_of_both_faces_J_per_m2": 1.74, "first_layer_above_highest_ceramic_atom_angstrom": 1.6, "first_layer_to_nearest_ceramic_atom": {"Co–O": {"least_angstrom": 1.95, "mean_angstrom": 2.2}, "Co–Hf": {"least_angstrom": 2.79, "mean_angstrom": 3.0}}, "area_angstrom2": 63.7, "film_principal_strains": [0.0239, -0.0148], "angle_as_laid_between_film_shortest_in_plane_bond_and_face_shortest_repeat_degrees": 14.0, "k_mesh": [5, 2, 1], "electron_barrier_with_HSE06_edges_eV": 1.88, "ceramic_HSE06_gap_on_its_mesh_eV": 6.36, "barrier_range_over_the_middle_atoms_eV": 0.51, "barrier_definition": "The bulk's HSE06 conduction edge, lined up on the electrostatic potential at the slab's middle atoms, less the slab's r²SCAN+rVV10 Fermi level. The range is the span of those atoms' line-ups. That span is between single sites of a thin, relaxed slab, and isn't the mean's error. In 101 test designs the innermost atoms alone moved the mean by at most about 0.25 eV.", "bulk_HSE06_and_r2SCAN_edges_seconds_on_16_CPUs": 11, "structure_relaxed_by_PET_MAD": {"cell_angstrom": [[3.569, 3.569, 0.0], [-7.137, 10.706, 0.0], [0.0, 0.0, 28.29]], "elements": ["O", "O", "O", "O", "O", "Hf", "Hf", "Hf", "Hf", "Hf", "O", "O", "O", "O", "O", "O", "O", "O", "O", "O", "Hf", "Hf", "Hf", "Hf", "Hf", "O", "O", "O", "O", "O", "O", "O", "O", "O", "O", "Hf", "Hf", "Hf", "Hf", "Hf", "O", "O", "O", "O", "O", "O", "O", "O", "O", "O", "Hf", "Hf", "Hf", "Hf", "Hf", "O", "O", "O", "O", "O", "Co", "Co", "Co", "Co", "Co", "Co", "Co", "Co", "Co", "Co", "Co", "Co", "Co", "Co", "Co", "Co", "Co", "Co", "Co", "Co", "Co", "Co", "Co", "Co", "Co", "Co", "Co", "Co", "Co", "Co", "Co", "Co", "Co", "Co", "Co", "Co", "Co", "Co", "Co", "Co", "Co", "Co", "Co", "Co", "Co", "Co", "Co", "Co"], "positions_angstrom": [[-1.844, 7.14, 5.5], [-1.844, 10.708, 5.5], [-5.413, 10.708, 5.5], [1.724, 3.571, 5.5], [-1.844, 3.571, 5.5], [-3.631, 7.139, 6.44], [-3.631, 10.708, 6.44], [3.506, 3.571, 6.44], [-0.062, 3.571, 6.44], [-0.062, 7.139, 6.44], [-3.628, 8.924, 7.374], [-3.628, 12.492, 7.374], [-0.059, 1.786, 7.374], [-0.059, 5.355, 7.374], [-0.059, 8.924, 7.374], [-1.828, 7.139, 8.092], [-1.828, 10.708, 8.092], [-5.396, 10.708, 8.092], [1.741, 3.57, 8.092], [-1.828, 3.57, 8.092], [-1.78, 8.923, 9.068], [-5.349, 8.923, 9.068], [-5.349, 12.492, 9.068], [1.788, 5.355, 9.068], [-1.78, 5.355, 9.068], [-3.569, 8.922, 10.091], [-3.569, 12.49, 10.091], [-0.0, 1.784, 10.091], [-0.0, 5.353, 10.091], [-3.569, 5.353, 10.091], [-1.782, 7.151, 10.664], [-1.792, 10.658, 10.733], [-5.375, 10.679, 10.745], [1.78, 3.564, 10.744], [-1.788, 3.586, 10.717], [-3.544, 7.142, 11.641], [-3.572, 10.625, 11.684], [-7.144, 10.625, 11.709], [-0.006, 3.552, 11.693], [-0.01, 7.163, 11.644], [-3.933, 8.854, 12.633], [-3.88, 12.391, 12.684], [-0.074, 1.741, 12.728], [0.008, 5.397, 12.648], [-0.014, 8.952, 12.742], [-1.83, 7.205, 13.258], [-2.101, 10.593, 13.456], [-5.692, 10.58, 13.509], [1.625, 3.566, 13.441], [-1.692, 3.601, 13.366], [-1.691, 8.883, 14.399], [-5.39, 8.807, 14.398], [1.69, 1.722, 14.258], [1.771, 5.368, 14.298], [-1.751, 5.41, 14.216], [-3.53, 8.496, 15.086], [-3.73, 12.262, 15.315], [-0.024, 1.802, 15.452], [-0.014, 5.839, 15.077], [0.13, 8.904, 15.367], [-6.714, 22.9, 16.9], [-8.501, 21.129, 17.029], [-6.116, 20.49, 16.907], [-7.843, 18.775, 16.936], [-5.455, 18.115, 17.032], [-3.103, 17.544, 16.885], [-7.256, 16.353, 16.908], [-4.888, 15.726, 16.926], [-2.524, 15.13, 16.931], [-4.242, 13.325, 16.891], [-9.028, 23.497, 17.078], [-10.81, 21.739, 16.869], [-8.022, 22.473, 18.9], [-9.854, 20.688, 18.824], [-7.456, 20.087, 18.902], [-5.66, 21.876, 18.784], [-6.871, 17.709, 18.865], [-4.466, 17.11, 18.87], [-5.067, 19.525, 18.846], [-6.264, 15.318, 18.773], [-3.891, 14.704, 18.864], [-2.093, 16.542, 18.843], [-10.427, 23.061, 18.898], [-8.63, 24.913, 18.832], [-6.67, 22.884, 20.786], [-8.455, 21.1, 20.786], [-6.076, 20.505, 20.786], [-7.86, 18.721, 20.786], [-5.481, 18.126, 20.786], [-3.102, 17.531, 20.786], [-7.265, 16.342, 20.786], [-4.886, 15.747, 20.786], [-2.507, 15.152, 20.786], [-4.291, 13.368, 20.786], [-9.049, 23.479, 20.786], [-10.834, 21.694, 20.786], [-8.058, 22.488, 22.79], [-9.842, 20.703, 22.79], [-7.463, 20.108, 22.79], [-5.679, 21.893, 22.79], [-6.869, 17.729, 22.79], [-4.49, 17.135, 22.79], [-5.084, 19.514, 22.79], [-6.274, 15.35, 22.79], [-3.895, 14.756, 22.79], [-2.11, 16.54, 22.79], [-10.437, 23.082, 22.79], [-8.653, 24.867, 22.79]]}, "structure_relaxed_by_DFT": {"cell_angstrom": [[3.569, 3.569, 0.0], [-7.137, 10.706, 0.0], [0.0, 0.0, 28.29]], "elements": ["O", "O", "O", "O", "O", "Hf", "Hf", "Hf", "Hf", "Hf", "O", "O", "O", "O", "O", "O", "O", "O", "O", "O", "Hf", "Hf", "Hf", "Hf", "Hf", "O", "O", "O", "O", "O", "O", "O", "O", "O", "O", "Hf", "Hf", "Hf", "Hf", "Hf", "O", "O", "O", "O", "O", "O", "O", "O", "O", "O", "Hf", "Hf", "Hf", "Hf", "Hf", "O", "O", "O", "O", "O", "Co", "Co", "Co", "Co", "Co", "Co", "Co", "Co", "Co", "Co", "Co", "Co", "Co", "Co", "Co", "Co", "Co", "Co", "Co", "Co", "Co", "Co", "Co", "Co", "Co", "Co", "Co", "Co", "Co", "Co", "Co", "Co", "Co", "Co", "Co", "Co", "Co", "Co", "Co", "Co", "Co", "Co", "Co", "Co", "Co", "Co", "Co", "Co"], "positions_angstrom": [[-1.844, 7.14, 5.5], [-1.844, 10.708, 5.5], [-5.413, 10.708, 5.5], [1.724, 3.571, 5.5], [-1.844, 3.571, 5.5], [-3.631, 7.139, 6.44], [-3.631, 10.708, 6.44], [3.506, 3.571, 6.44], [-0.062, 3.571, 6.44], [-0.062, 7.139, 6.44], [-3.628, 8.924, 7.374], [-3.628, 12.492, 7.374], [-0.059, 1.786, 7.374], [-0.059, 5.355, 7.374], [-0.059, 8.924, 7.374], [-1.828, 7.139, 8.092], [-1.828, 10.708, 8.092], [-5.396, 10.708, 8.092], [1.741, 3.57, 8.092], [-1.828, 3.57, 8.092], [-1.78, 8.923, 9.068], [-5.349, 8.923, 9.068], [-5.349, 12.492, 9.068], [1.788, 5.355, 9.068], [-1.78, 5.355, 9.068], [-3.569, 8.922, 10.091], [-3.569, 12.49, 10.091], [0.0, 1.784, 10.091], [0.0, 5.353, 10.091], [-3.569, 5.353, 10.091], [-1.799, 7.131, 10.634], [-1.783, 10.682, 10.703], [-5.354, 10.73, 10.717], [1.802, 3.564, 10.717], [-1.753, 3.64, 10.752], [-3.558, 7.121, 11.677], [-3.567, 10.744, 11.709], [-7.136, 10.762, 11.708], [0.037, 3.635, 11.758], [-0.032, 7.17, 11.618], [-3.691, 8.902, 12.59], [-3.478, 12.549, 12.719], [0.052, 1.813, 12.71], [0.385, 5.48, 12.588], [0.047, 8.882, 12.742], [-1.786, 7.127, 13.202], [-1.876, 10.646, 13.331], [-5.234, 10.764, 13.403], [1.853, 3.599, 13.424], [-1.354, 3.751, 13.514], [-1.719, 8.885, 14.254], [-5.293, 8.917, 14.221], [1.865, 1.83, 14.372], [1.809, 5.462, 14.276], [-1.785, 5.473, 14.401], [-3.501, 8.528, 15.006], [-3.459, 12.476, 15.356], [0.058, 1.712, 15.32], [0.028, 6.146, 14.971], [-0.046, 9.202, 15.356], [-6.711, 22.893, 16.918], [-8.462, 21.1, 16.999], [-6.063, 20.478, 16.995], [-7.858, 18.693, 16.988], [-5.468, 18.097, 17.075], [-3.103, 17.503, 16.786], [-7.25, 16.311, 16.869], [-4.869, 15.713, 16.993], [-2.551, 15.125, 16.988], [-4.345, 13.365, 17.012], [-9.121, 23.476, 16.988], [-10.874, 21.675, 16.92], [-8.046, 22.446, 18.898], [-9.834, 20.649, 18.883], [-7.451, 20.042, 18.93], [-5.682, 21.859, 18.898], [-6.874, 17.65, 18.913], [-4.467, 17.077, 18.918], [-5.052, 19.471, 18.916], [-6.268, 15.287, 18.891], [-3.884, 14.674, 18.946], [-2.12, 16.497, 18.892], [-10.443, 23.003, 18.923], [-8.641, 24.82, 18.91], [-6.722, 22.891, 20.954], [-8.506, 21.106, 20.954], [-6.127, 20.512, 20.954], [-7.912, 18.728, 20.954], [-5.533, 18.133, 20.954], [-3.154, 17.538, 20.954], [-7.317, 16.348, 20.954], [-4.938, 15.754, 20.954], [-2.559, 15.159, 20.954], [-4.343, 13.375, 20.954], [-9.101, 23.486, 20.954], [-10.886, 21.701, 20.954], [-8.11, 22.494, 22.958], [-9.894, 20.71, 22.958], [-7.515, 20.115, 22.958], [-5.731, 21.9, 22.958], [-6.92, 17.736, 22.958], [-4.541, 17.141, 22.958], [-5.136, 19.52, 22.958], [-6.326, 15.357, 22.958], [-3.947, 14.762, 22.958], [-2.162, 16.547, 22.958], [-10.489, 23.089, 22.958], [-8.705, 24.873, 22.958]]}, "run_times": ["search of a film's placings with PET-MAD (108 atoms): 126 s on 16 vCPUs (AMD EPYC).", "r²SCAN+rVV10 relaxation of a slab (108 atoms): 1,614 s on 60 vCPUs (AMD EPYC).", "r²SCAN+rVV10 relaxation of a slab, 4 runs (48 to 60 atoms): 47 to 394 s each on 16 vCPUs (AMD EPYC, Intel Xeon).", "r²SCAN+rVV10 levels of a slab (108 atoms): 105 s on 60 vCPUs (AMD EPYC)."]}